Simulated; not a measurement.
{"formula": "ScFe6Sn4Ge2", "space_group": "P6/mmm", "property": "phonon-limited electrical resistivity", "method": {"name": "Harmonic phonons and their coupling to each spin's electrons by linear response in PBEsol, without spin–orbit coupling, and then the Boltzmann equation with the spins held in the ground state's order, whose result our own script scales to the converged plasma energies", "program": "dft", "known_error": "It leaves out magnons and disorder of the spins, and in our tests it gave 0.24 to 0.79 times the measured resistivities of seven magnets that are ordered at 300 K, and Fe's current a polarisation of 21%, against 77% measured in a film (arXiv:2412.20531)."}, "notes": ["Sn and Ge are ordered here on sites with like surroundings, over which a real sample may mix them at random. The resistivity is the ordered model's. Scattering by disorder is left out, and can far outweigh the phonons', so the disordered alloy's may be many times higher.", "The mesh of phonons stands for a supercell 15 Å wide.", "Magnons and disorder of the spins are left out. They add to the resistivity and mix the two spins' currents, the more so the nearer the ordering temperature is, which isn't calculated here.", "A magnet's phonons are interpolated plainly, with no correction from the mesh for the Fermi surface, which can put λ a fifth or more off.", "These numbers are for spins that are held in order, which can itself make directions differ. If the real crystal orders only below 300 K, or not at all, then at 300 K its current isn't polarised, and any disordered moments may scatter more than the phonons do.", "It's in PBEsol since we don't run r²SCAN's linear response on magnets.", "The remaining notes are on the crystal's structure and ground state.", "r²SCAN puts the magnetic metals Cr, Fe and Co too low in energy beside many of their compounds, so one that has been made can seem unstable, most of all where that element is among its competing phases. r²SCAN puts grey tin, the reference for Sn, about 0.1 eV per atom too far below white tin, the metal (against the real difference in Mehl et al., arXiv:2010.07168). So a metal's formation energy can be about 0.1 eV too high for each Sn atom, as our fit to measured intermetallics also finds, with a wide scatter. That changes its energy above the hull only where elemental Sn is a competing phase.", "r²SCAN can give a metal moments that are too large, or that the real one lacks, and can choose the wrong order."], "caution": "Some of these results are doubtful; see the notes after them.", "values": {"resistivity_300K_microohm_cm": 160, "resistivity_by_axis_300K_microohm_cm": {"a": 150, "c": 170}, "current_weighted_mean_free_path_300K_nm": 1.9, "size_of_the_currents_spin_polarisation_percent": 0, "carriers_by_spin": {"each": {"plasma_energy_eV": 1.3, "states_at_fermi_level_per_eV_per_atom": 0.27, "electron_phonon_coupling_lambda": 0.45, "transport_electron_phonon_coupling": 0.47}}}, "structure": {"cell": {"a": 5.255, "c": 8.634}, "sites": [["Sc", "1a", 0, 0, 0], ["Fe", "6i", 0.5, 0, 0.2311], ["Sn", "2d", "1/3", "2/3", 0.5], ["Sn", "2e", 0, 0, 0.3307], ["Ge", "2c", "1/3", "2/3", 0]], "relaxed_in": "r²SCAN", "starting_structure": "a calculated one, made by putting other elements into a structure from the Materials Project or the Crystallography Open Database and relaxing it with the learned potential PET-OMat"}, "ground_state": {"method": "r²SCAN", "program": "dft", "energy_above_hull_meV_per_atom": 39, "magnetic_order": "antiferromagnetic"}, "notes_on_the_results": {"notes": ["The values aren't for the structure given, but for the one to which it relaxes again in PBEsol, where its volume is 5.2% smaller. The moments within its atoms' spheres are 25% below the ground state's.", "The resistivity that is given without an axis is the inverse of the conductivity's mean over directions, any mean free path is a mean too, and each plasma energy a root mean square. The mean free path is so short that a real crystal's resistivity would begin to saturate.", "The two spins conduct alike along every direction, so the current isn't polarised.", "Any mean free path isn't scaled to the converged plasma energies, and its convergence wasn't checked. With an eighth of the points on the mesh for the Fermi surface, the resistivity differs by up to 2%. For any spin that carries much of the current, the full mesh's density of states is within 3% of the converged one. The phonons' own mesh wasn't refined. At q = (0.5, 0, 0) and q = (0.5, 0, 0.5) in the reciprocal axes of the cell that is given, where a distortion would double the primitive cell, the phonons are merely interpolated, so an instability there could be missed."]}, "run_times": {"this_property": ["PBEsol single point, 2 runs (13 atoms, spin-polarised): 15 s (75 k-points) and 68 s (600 k-points) on 4 vCPUs (Intel Xeon).", "PBEsol relaxation (13 atoms, 245 k-points, spin-polarised, 6 steps): 22 s on 16 vCPUs (Intel Xeon).", "PBEsol DFPT electron–phonon coupling with its ground state and Boltzmann resistivity (13 atoms, 144 k-points, 18-point q-mesh, 3,888-point fine k- and q-mesh, spin-polarised): 2.2 h on 60 vCPUs (Intel Xeon).", "Together these used 132 vCPU-hours."]}}